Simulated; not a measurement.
{"formula": "CdAl4As4Se", "space_group": "R3m", "property": "point defect", "of": {"defect": "In on Cd's site"}, "method": {"name": "r²SCAN supercell at one k-point, searched from several starting structures in PBEsol, corrected for its size, and set against HSE06's band edges", "program": "VASP 6.6.1, with our DFT code for the band edges and the permittivity, and pydefect 0.10.1 for the correction", "known_error": "Twenty donors' levels were 0.15 eV from measured ones on average, but the seven deeper than 0.1 eV were 0.4 off and the worst 1.4; formation energies were 0.5 eV off for Schottky and Frenkel pairs, nearly all in halides, and a like calculation of neutral oxygen vacancies was 0.8 eV off."}, "notes": ["Charges from +1 to −1 were calculated, in a supercell of 70 atoms whose images lie 10.7 Å apart. There, at one mean-value k-point, away from Γ, VASP relaxed twelve defect structures with PBEsol, and then, with r²SCAN, the best at each charge that the defect held. A relaxation stops, often at its first step in the second functional, once it is predicted to gain under 4 meV more in the first or 8 meV in the second, and that gain is counted. One that runs out of steps may have up to 50 meV left. The size correction (after Kumagai and Oba) uses a static permittivity of 10.2 to 10.5 by axis.", "Only the nearest neighbours are listed, so longer bonds may be left out.", "The remaining notes are on the crystal's structure and ground state.", "The gap in r²SCAN is typically 20 to 30% too narrow, by our tests."], "caution": "Some of these results are doubtful; see the notes after them.", "structure": {"cell": {"a": 4.05, "c": 50.354}, "sites": [["Cd", "3a", 0, 0, 0], ["Al", "3a", 0, 0, 0.1964], ["Al", "3a", 0, 0, 0.4], ["Al", "3a", 0, 0, 0.5944], ["Al", "3a", 0, 0, 0.7982], ["As", "3a", 0, 0, 0.0512], ["As", "3a", 0, 0, 0.2455], ["As", "3a", 0, 0, 0.4491], ["As", "3a", 0, 0, 0.8473], ["Se", "3a", 0, 0, 0.642]], "relaxed_in": "r²SCAN", "starting_structure": "a calculated one, made by putting other elements into a structure from the Materials Project or the Crystallography Open Database and relaxing it with the learned potential PET-OMat"}, "values": {"host_band_gap_eV": 2.24, "stable_charges": null, "transition_levels": [{"charges": "+1/0", "above_valence_band_eV": null, "below_conduction_band_eV": null}, {"charges": "0/-1", "above_valence_band_eV": null, "below_conduction_band_eV": null}], "formation_energy_with_fermi_level_at_valence_band_top_eV": {"+1": -0.84, "0": null, "-1": 3.09}, "formation_energy_with_fermi_level_in_mid_gap_eV": null, "growth_for_these_energies": {"favours_the_defect": "most", "chemical_potentials_from_elements_at_0_K_eV": {"In": 0.0, "Cd": -0.07}, "in_equilibrium_with": ["the phases into which the crystal would decompose, in its place", "solid AlAs from the Materials Project", "solid CdSe from the Materials Project", "solid InAs from the Materials Project", "solid InAlSe₂ from OQMD"]}, "unpaired_electrons": {"+1": 0, "0": 1, "-1": 0}}, "ground_state": {"method": "r²SCAN", "program": "our DFT code", "energy_above_hull_meV_per_atom": 11, "magnetic_order": "none"}, "notes_on_the_results": {"notes": ["Aligned by the mean electrostatic potential, HSE06's valence-band top lies 0.24 eV below r²SCAN's, and its conduction-band bottom 0.07 eV above r²SCAN's, whose gap is 1.93 eV with the supercell's settings. Unless it is said below, a deep level stays put while those edges move, so its depth changes by that edge's shift.", "At a charge of +1, it has 3 Se at 2.60 Å and 1 As at 2.60 Å, where Cd had 1 As at 2.58 Å and 3 Se at 2.65 Å. At a charge of −1, it has 1 As at 2.71 Å, 2 Se at 2.76 Å, 2 Cd at 3.02 to 3.06 Å and 1 Al at 3.30 Å, where Cd had 1 As at 2.58 Å and 3 Se at 2.65 Å (of which 1 Se is now 3.38 Å away), and lies 1.2 Å off the site. At a charge of 0 the defect has the localised electron. 36% of its orbital is on one In, with 21% on one As and 25% in all on three Se nearby. The In's 3 bonds to Se, of 2.60 Å, lengthen by between 0.12 and 0.14 Å, and its bond to As, of 2.60 Å, lengthens by 0.15 Å.", "These energies put the crystal 11 meV per atom above its competing phases of other formulas, which is within the functional's error, so it is taken as level with them, which narrows the chemical potentials' range or fixes them.", "The following capture's numbers are only for information, and aren't settled, since the energy of one of its two charges isn't. At a charge of 0 the defect can capture a hole from the valence-band top, which frees 1.88 eV. The atoms then move, by 3.6 amu^½ Å in mass-weighted distance, and give 0.37 eV to phonons, so the emission peaks at 1.51 eV. Of that relaxation, 0.03 eV is the correction for the cell's size, mostly for the ions' polarisation beyond it. The motion and its forces are only those within the cell. By the forces that set off that motion, the phonons' mean energy is 26 meV, and so the Huang–Rhys factor is 15. That makes the band 0.23 eV wide at half its height in the cold, and 0.34 eV at 300 K. The two states' parabolas cross 1.5 eV up, which is the classical barrier to capture without light. Any error in HSE06's gap passes into these energies.", "At a charge of 0 the electron is loosely trapped. In our tests such ones came out up to 1.1 eV deeper than in HSE06, so that charge's energy and levels aren't settled. That charge may be the lowest in mid-gap, so the energy there isn't settled.", "These numbers aren't settled, and are only for information. The charges that came out stable are +1, 0 and −1. With the Fermi level at the valence-band top, the formation energy came out at 1.04 eV at a charge of 0. A localised carrier's energy is from an orbital of the distorted cell without it, and moves with its band edge from r²SCAN to HSE06. Counted from the valence-band top, the runs put the level (+1/0) at 1.88 eV and the level (0/−1) at 2.05 eV. In mid-gap the formation energy came out at 0.28 eV.", "With the Fermi level less than 0.84 eV above the valence-band top its energy is below zero, so it would form until it had pushed the Fermi level back."]}, "run_times": {"this_property": ["Our DFT code, r²SCAN single point (10 atoms, 49 k-points): 10 s on 4 vCPUs (AMD EPYC).", "Our DFT code, HSE06 single point with band energies (10 atoms, 49 k-points, bands at 1 k-point): 46 s on 16 vCPUs (AMD EPYC).", "Our DFT code, r²SCAN single point with band energies (10 atoms, 100 k-points, bands at 4 k-points): 12 s on 4 vCPUs (AMD EPYC).", "Our DFT code, r²SCAN DFPT Γ-point phonons, permittivity and Born charges with their ground state (10 atoms, 100 k-points, 675-point k-mesh for the density and further k-points of its own for the field's response): 54 s on 16 vCPUs (AMD EPYC).", "pydefect, finite-size charge corrections, 14 runs: 2 to 4 s each on 4 vCPUs, summing to 32 s.", "Its runs, timed or not, include those on the perfect crystal, and any on an element, but not those behind its hull of competing phases."]}}